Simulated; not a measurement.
{"material": "amorphous SiO₂/largely crystalline HfO₂ with an oxide layer of 75% Al and 25% Sn", "family": "dipole layers between amorphous silica and largely crystalline hafnia", "design": {"dopant": "Sn", "codopant": "Al", "share": 75}, "added_cations_1e14_per_cm2": {"Al": 5.44, "Sn": 1.81}, "method": "Learned potentials made this structure. NEP89 quenched the two films, and PET-MAD relaxed them, and then, with every mass set to 25 u, melted the middle of the stack at 5000 K, held it at 3200 K for 4.5 ps, cooled it to 1400 K in 9 ps and then to 100 K, and relaxed it. r²SCAN at 500 eV (PAW, Γ point, dipole correction) then relaxed it for up to 12 steps, towards 0.12 eV/Å. Atoms tagged 0 stayed where the potentials put them, and those tagged 2 moved as one body. The undoped stacks' and crystalline oxides' values were calculated beforehand in the DFT code, with the same PAW files. A threshold shift is the vacuum step of a blank, which is the same stack with a layer of HfO₂, less this stack's.", "check_against_measurements": "This method missed its check: for six elements, differences between mean shifts were 0.32 V off, where 0.25 was allowed and predicting no change gives 0.44. That supports a large change's direction, and not its size. The other quantities are unchecked. Measured with Al alone, in other stacks: +40 mV for each 10¹⁴/cm² (Suarez-Segovia et al., IEEE Electron Device Letters), and +0.12 V for 0.56 nm of its oxide (Zheng et al., IEEE Transactions on Electron Devices, 2022). No measured shift was compared for Sn.", "limits": "There is no silicon channel, gate metal or fixed charge, and the layer was put at the interface by hand. The potentials have no explicit long-range electrostatics. PET-MAD's energies favour large dipoles more than r²SCAN's do, so it probably exaggerates differences between layers. The slab's free faces can set its gap. The melt's height is fixed by an assumed volume for each oxide, which the added thickness mostly repeats.", "note": "This is one small glass. Its step scatters from glass to glass by 0.6 to 1.2 V, depending on the layer, so only the mean of many is a prediction. A state's shares are as the DFT code divides it among the atoms, and another division would give other shares.", "zero_of_the_shifts": "The blank only adds HfO₂ to HfO₂, which should shift nothing, yet its vacuum step lies 0.26 ± 0.05 V from that of the stack with no layer, for an unknown cause. So the zero of these shifts is unsure by about that much, and those from the blank were mostly more negative than the measured ones. This layer's mean shift is negative from the blank and positive from the stack with no layer, so the calculation doesn't show which way it moves a threshold.", "threshold_shift_of_all_cells_V": {"mean": -0.05, "standard_error": 0.076, "cells": 117, "mean_from_the_stack_with_no_layer": 0.253}, "r2SCAN": {"vacuum_step_hafnia_less_silica_eV": -1.84, "slab_gap_eV": 2.033, "highest_filled_state_shares": {"O": 0.95, "Si": 0.01, "Hf": 0.04, "Al": 0.01, "Sn": 0.0}, "lowest_empty_state_shares": {"O": 0.56, "Si": 0.03, "Hf": 0.06, "Al": 0.0, "Sn": 0.36}, "threshold_shift_V": 0.423, "largest_force_left_eV_per_angstrom": 1.237, "dopants": {"Al": {"effective_coordination_number": 4.43, "oxygen_bond_angstrom": 1.829, "share_of_its_oxygens_on_Si": 0.57, "share_of_its_oxygens_on_Hf": 0.57}, "Sn": {"effective_coordination_number": 4.7, "oxygen_bond_angstrom": 2.063, "share_of_its_oxygens_on_Si": 0.4, "share_of_its_oxygens_on_Hf": 0.8}}, "Si_O_Si_bridges": 36, "oxygens_on_one_Si": 25, "O_O_bonds": 0}, "structure_from_the_learned_potentials": {"cell_angstrom": [10.5, 10.5, 29.0], "elements": "O O O O O O Si O O O O O Si Si O O Si O O Si O O Si Si O O O Si O Si Si O O O O O Si O O O Si O O Si Si Si O Si Si Si Si Si O O Si Si O O O O O Si O O Si O O O O O O O Hf O Hf Hf O Hf Hf Hf O Hf O O O O O O O Hf Hf O Hf Hf O O O O Hf O O O Hf O O O O Hf O O O O O Hf O O O Hf Hf Hf O Hf O O O Hf Hf O O O O O O O O O O Hf Hf O O O Hf O O O Al O Sn O Al O Al O Sn O Al Al Al O O O O O O", "tags": "110111010000111101000011111101010110011010100010111110011111100110000001211121212222122121212111212211212112111221112111122221221122122221211122111111111111111111111", "positions_angstrom": [[7.914, 4.335, 11.206], [2.04, 0.219, 13.544], [5.738, 10.232, 6.414], [6.921, 7.517, 15.034], [0.651, 8.37, 12.328], [4.26, 0.617, 10.867], [6.43, 6.566, 7.642], [9.31, 6.382, 11.998], [1.25, 0.537, 7.527], [0.655, 1.933, 5.406], [3.642, 8.702, 6.852], [6.142, 5.999, 9.164], [3.709, 4.474, 12.062], [4.846, 6.336, 10.067], [10.059, 1.305, 9.195], [5.188, 1.3, 13.247], [0.728, 7.141, 8.043], [2.24, 1.821, 9.563], [9.621, 7.134, 5.496], [8.644, 1.46, 8.381], [10.139, 5.967, 7.8], [3.02, 0.403, 5.734], [9.284, 9.768, 16.888], [9.254, 2.406, 13.281], [5.85, 8.889, 13.025], [8.675, 1.892, 11.827], [8.583, 8.57, 13.26], [8.693, 5.766, 18.547], [0.461, 9.756, 5.301], [4.678, 7.857, 12.647], [0.999, 1.764, 8.563], [3.943, 5.095, 10.536], [2.16, 6.698, 7.39], [0.989, 7.321, 9.628], [6.089, 2.456, 11.146], [4.944, 6.432, 6.928], [1.363, 0.512, 5.91], [7.812, 2.476, 9.309], [3.687, 4.945, 15.29], [7.773, 0.113, 8.155], [3.193, 0.477, 9.675], [8.379, 9.39, 5.984], [5.038, 4.628, 12.935], [7.14, 9.61, 7.042], [4.124, 10.233, 6.791], [3.674, 7.267, 7.563], [3.518, 2.875, 11.857], [10.28, 2.947, 6.391], [9.813, 7.541, 13.001], [7.14, 8.77, 14.035], [1.444, 1.172, 14.686], [7.632, 2.778, 10.886], [10.286, 4.996, 18.525], [0.056, 8.493, 7.447], [9.87, 8.713, 5.995], [4.758, 1.835, 11.805], [10.453, 1.634, 14.09], [10.165, 8.804, 15.854], [3.581, 6.624, 18.217], [8.796, 6.324, 16.943], [9.698, 3.956, 13.075], [9.252, 5.818, 6.444], [8.962, 2.128, 6.929], [5.315, 7.133, 11.366], [8.568, 5.028, 12.531], [9.746, 4.379, 5.8], [3.961, 7.389, 9.158], [6.796, 8.162, 7.705], [7.65, 5.815, 6.849], [4.055, 0.388, 8.285], [0.745, 3.134, 7.707], [2.224, 9.75, 9.976], [5.193, 6.77, 22.169], [3.001, 3.938, 17.662], [4.996, 0.09, 17.766], [5.748, 5.425, 14.682], [5.192, 2.886, 23.642], [6.833, 8.577, 19.493], [3.443, 4.182, 23.272], [1.625, 0.578, 18.442], [1.693, 2.887, 23.644], [6.944, 9.434, 23.27], [10.443, 0.404, 21.884], [6.943, 2.933, 21.688], [5.772, 8.71, 17.526], [5.195, 8.139, 23.64], [5.193, 0.079, 23.694], [2.903, 9.423, 17.668], [3.441, 2.932, 21.687], [1.791, 5.649, 18.216], [3.443, 9.433, 23.27], [8.611, 9.309, 19.981], [6.941, 4.183, 23.272], [10.491, 3.233, 19.607], [3.452, 1.479, 18.244], [1.179, 5.646, 16.149], [3.443, 0.405, 21.88], [8.887, 0.734, 16.43], [8.691, 6.769, 22.17], [10.446, 8.183, 21.683], [4.347, 6.954, 13.948], [8.747, 2.052, 20.061], [10.443, 9.43, 23.271], [1.676, 9.585, 19.873], [3.444, 5.655, 21.883], [5.707, 3.399, 15.463], [5.139, 1.906, 20.178], [1.692, 6.769, 22.168], [1.416, 0.299, 16.089], [10.415, 9.935, 18.098], [0.821, 7.56, 17.632], [8.693, 8.138, 23.641], [8.692, 0.08, 23.699], [6.87, 2.744, 19.47], [8.001, 2.355, 14.29], [5.008, 9.671, 19.671], [10.444, 2.93, 21.69], [6.29, 1.451, 14.806], [10.419, 8.445, 19.594], [3.532, 3.095, 19.53], [7.082, 6.683, 18.618], [5.194, 1.52, 22.169], [3.444, 8.182, 21.685], [1.693, 5.328, 23.695], [5.192, 5.329, 23.696], [2.337, 6.073, 14.516], [1.693, 1.519, 22.172], [8.694, 2.888, 23.645], [1.839, 4.297, 19.802], [2.208, 2.555, 14.987], [8.689, 5.329, 23.698], [6.942, 5.655, 21.882], [1.677, 7.009, 20.011], [6.946, 8.184, 21.684], [1.692, 8.137, 23.639], [6.945, 0.407, 21.882], [1.694, 0.078, 23.697], [3.382, 8.266, 19.505], [10.442, 4.183, 23.274], [8.145, 8.788, 17.461], [5.151, 7.083, 20.05], [9.143, 6.733, 19.857], [8.695, 1.52, 22.173], [10.441, 5.655, 21.884], [10.436, 6.776, 14.292], [4.633, 1.095, 15.994], [5.305, 5.938, 18.47], [3.148, 8.396, 12.189], [3.791, 3.056, 16.06], [6.521, 1.363, 18.047], [7.006, 7.422, 16.823], [2.407, 5.224, 12.714], [10.287, 6.892, 16.125], [5.241, 4.258, 19.155], [9.407, 2.684, 16.405], [7.518, 5.305, 13.705], [1.76, 8.322, 10.779], [1.52, 8.965, 16.477], [1.988, 9.039, 13.422], [2.154, 8.184, 14.951], [7.1, 10.14, 14.847], [1.621, 1.806, 20.083], [0.345, 2.184, 17.953], [5.827, 5.976, 16.698], [8.01, 4.296, 18.819]]}, "structure_after_r2SCAN": {"cell_angstrom": [10.5, 10.5, 29.0], "elements": "O O O O O O Si O O O O O Si Si O O Si O O Si O O Si Si O O O Si O Si Si O O O O O Si O O O Si O O Si Si Si O Si Si Si Si Si O O Si Si O O O O O Si O O Si O O O O O O O Hf O Hf Hf O Hf Hf Hf O Hf O O O O O O O Hf Hf O Hf Hf O O O O Hf O O O Hf O O O O Hf O O O O O Hf O O O Hf Hf Hf O Hf O O O Hf Hf O O O O O O O O O O Hf Hf O O O Hf O O O Al O Sn O Al O Al O Sn O Al Al Al O O O O O O", "tags": "110111010000111101000011111101010110011010100010111110011111100110000001211121212222122121212111212211212112111221112111122221221122122221211122111111111111111111111", "positions_angstrom": [[7.929, 4.467, 11.116], [1.857, 0.446, 13.428], [5.738, 10.232, 6.414], [7.01, 7.921, 14.854], [0.669, 8.553, 12.17], [4.231, 0.723, 10.865], [6.43, 6.566, 7.642], [9.286, 6.579, 11.818], [1.25, 0.537, 7.527], [0.655, 1.933, 5.406], [3.642, 8.702, 6.852], [6.142, 5.999, 9.164], [3.617, 4.59, 11.994], [4.854, 6.361, 10.047], [10.066, 1.297, 9.19], [5.1, 1.573, 13.202], [0.728, 7.141, 8.043], [2.25, 1.866, 9.544], [9.621, 7.134, 5.496], [8.644, 1.46, 8.381], [10.139, 5.967, 7.8], [3.02, 0.403, 5.734], [9.274, 9.888, 16.785], [9.194, 2.793, 13.544], [5.84, 9.122, 12.823], [8.299, 2.208, 12.308], [8.606, 8.82, 12.973], [8.66, 6.038, 18.211], [0.461, 9.756, 5.301], [4.689, 8.04, 12.533], [0.999, 1.764, 8.563], [3.918, 5.139, 10.48], [2.16, 6.698, 7.39], [0.99, 7.308, 9.626], [5.966, 2.685, 11.076], [4.944, 6.432, 6.928], [1.363, 0.512, 5.91], [7.864, 2.392, 9.465], [3.631, 5.152, 15.179], [7.773, 0.113, 8.155], [3.192, 0.526, 9.646], [8.379, 9.39, 5.984], [4.938, 4.738, 12.892], [7.14, 9.61, 7.042], [4.124, 10.233, 6.791], [3.674, 7.267, 7.563], [3.379, 2.997, 11.823], [10.28, 2.947, 6.391], [9.812, 7.757, 12.784], [7.19, 9.086, 13.756], [1.394, 1.409, 14.61], [7.538, 2.91, 10.953], [10.192, 5.292, 18.426], [0.056, 8.493, 7.447], [9.87, 8.713, 5.995], [4.656, 2.007, 11.725], [10.349, 1.903, 14.207], [10.166, 9.076, 15.679], [3.536, 6.952, 18.024], [8.82, 6.558, 16.647], [9.666, 4.257, 13.096], [9.252, 5.818, 6.444], [8.962, 2.128, 6.929], [5.317, 7.175, 11.346], [8.536, 5.259, 12.398], [9.746, 4.379, 5.8], [3.961, 7.389, 9.158], [6.796, 8.162, 7.705], [7.65, 5.815, 6.849], [4.055, 0.388, 8.285], [0.745, 3.134, 7.707], [2.222, 9.804, 9.919], [5.174, 7.052, 21.95], [2.942, 4.271, 17.53], [5.119, 0.501, 17.76], [5.693, 5.615, 14.519], [5.173, 3.168, 23.423], [6.921, 8.771, 19.318], [3.423, 4.464, 23.053], [1.613, 0.835, 18.166], [1.674, 3.169, 23.426], [6.924, 9.715, 23.051], [10.424, 0.686, 21.665], [6.923, 3.215, 21.469], [5.915, 9.161, 17.348], [5.176, 8.42, 23.421], [5.173, 0.361, 23.475], [2.965, 9.736, 17.523], [3.421, 3.214, 21.468], [1.75, 5.998, 18.044], [3.423, 9.715, 23.051], [8.608, 9.663, 19.867], [6.921, 4.464, 23.053], [10.579, 3.564, 19.449], [3.432, 1.856, 17.93], [1.162, 5.954, 16.016], [3.423, 0.687, 21.661], [8.605, 0.764, 16.37], [8.671, 7.051, 21.951], [10.427, 8.465, 21.465], [4.359, 7.173, 13.866], [8.707, 2.581, 19.764], [10.424, 9.712, 23.052], [1.671, 9.916, 19.652], [3.424, 5.937, 21.664], [5.655, 3.643, 15.425], [5.121, 2.121, 19.849], [1.673, 7.051, 21.949], [1.412, 0.54, 16.024], [10.362, 10.277, 17.968], [0.812, 7.9, 17.458], [8.674, 8.42, 23.422], [8.673, 0.361, 23.48], [6.77, 3.205, 19.329], [8.149, 2.947, 14.853], [5.077, 9.929, 19.534], [10.424, 3.212, 21.471], [6.251, 1.716, 14.686], [10.383, 8.747, 19.405], [3.471, 3.408, 19.327], [7.053, 6.81, 18.365], [5.174, 1.801, 21.95], [3.424, 8.464, 21.466], [1.673, 5.61, 23.476], [5.173, 5.611, 23.478], [2.348, 6.319, 14.373], [1.673, 1.801, 21.953], [8.675, 3.17, 23.426], [1.829, 4.652, 19.668], [2.229, 2.746, 14.876], [8.67, 5.61, 23.479], [6.922, 5.937, 21.663], [1.644, 7.332, 19.805], [6.927, 8.465, 21.466], [1.673, 8.419, 23.42], [6.926, 0.689, 21.663], [1.674, 0.36, 23.478], [3.383, 8.583, 19.329], [10.422, 4.465, 23.055], [8.264, 8.843, 17.452], [5.156, 7.357, 19.812], [9.012, 7.048, 19.601], [8.675, 1.802, 21.954], [10.421, 5.937, 21.665], [10.424, 7.027, 14.098], [4.74, 1.225, 15.879], [5.241, 6.261, 18.242], [3.155, 8.546, 12.094], [3.743, 3.28, 15.968], [6.7, 1.953, 17.731], [6.96, 7.738, 16.592], [2.353, 5.42, 12.618], [10.295, 7.183, 15.885], [5.216, 4.599, 18.998], [8.654, 2.657, 16.86], [7.448, 5.564, 13.538], [1.789, 8.364, 10.678], [1.592, 9.215, 16.298], [1.97, 9.278, 13.252], [2.158, 8.442, 14.799], [7.228, 10.539, 14.419], [1.61, 2.139, 19.774], [0.121, 2.592, 17.61], [5.716, 6.376, 16.473], [7.938, 4.437, 18.015]]}, "run_times": ["melt and quench of 2 cells with the learned potential PET-MAD, 64 runs (165 atoms): 2,051 to 6,573 s each on 4 vCPUs (AMD EPYC, Intel Xeon).", "r²SCAN relaxation, 127 runs (165 atoms): 98 to 1,062 s each on 16 vCPUs (AMD EPYC, Intel Xeon).", "HSE06 single point, 3 runs (165 atoms): 389 to 684 s each on 16 vCPUs (AMD EPYC)."]}